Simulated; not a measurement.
{"formula": "Ni3Al15Ge4", "space_group": "Im-3m", "property": "plasma frequency and Fermi velocity", "method": {"name": "r²SCAN", "program": "The DFT code and BoltzTraP2 26.3.1", "known_error": "In our tests on 28 metals, its plasma frequencies missed the measured ones by 13% in the median and were mostly too high, most of all in the magnets Fe and FeSn, at 1.7 and 2.6 times the measured."}, "notes": ["BoltzTraP2 interpolated the bands from 95 irreducible k-points. The sums over the Fermi surface are at 300 K, without spin–orbit coupling. The plasma frequency is Drude's, unscreened. All electrons are taken to have one mean free path λ, which isn't calculated. Correlations that make electrons heavier are left out."], "values": {"plasma_frequency_eV": 2.33, "rms_fermi_velocity_1e5_m_per_s": 4.2, "resistivity_times_mean_free_path_1e-16_ohm_m2": 42.0}, "structure": {"cell": {"a": 11.369}, "sites": [["Ni", "12d", 0.25, 0, 0.5], ["Al", "12e", 0.1955, 0, 0], ["Al", "48k", 0.1232, 0.1232, 0.3818], ["Ge", "16f", 0.1645, 0.1645, 0.1645]], "relaxed_in": "r²SCAN", "starting_structure": "a calculated one from the Materials Project"}, "ground_state": {"method": "r²SCAN", "program": "dft", "energy_above_hull_meV_per_atom": 15, "magnetic_order": "none"}, "notes_on_the_results": {"notes": ["On their own k-mesh, these sums have 0.20 states per eV and atom at the Fermi level.", "The remaining notes are on the crystal's structure and ground state.", "The crystal's relaxation began in space group I-43m with 44 atoms in the primitive cell, and ended within 0.03 Å of the higher symmetry of space group Im-3m."]}, "run_times": {"this_property": ["r²SCAN single point with band energies, 7 runs (44 atoms, 4×4×4 k-mesh): from 21 s (bands at 20 k-points) to 3.3 min (bands at 320 k-points) on 16 vCPUs (AMD EPYC), summing to 12 min.", "BoltzTraP2, band interpolation and Boltzmann transport, 4 runs (44 atoms): from 3 s (10 bands, 20 irreducible k-points) to 4 s (9 bands, 95 irreducible k-points) on 4 vCPUs (AMD EPYC), summing to 15 s.", "Together these used 3.4 vCPU-hours."]}}